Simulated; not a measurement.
{"material": "monolayer TiS₃ on As(0001)", "family": "contacts to monolayer semiconductors", "design": {"channel": "TiS3", "contact": "As", "face": null}, "system": "monolayer TiS₃ on As(0001)", "channel": "TiS₃", "contact": "As", "contact_structure": "arsenic type", "contact_face": "(0001)", "method": "One unstrained sheet on a slab of the contact, relaxed in r²SCAN+rVV10 by our DFT code, with 0.1 eV of Gaussian smearing, from a structure that the learned potential PET-MAD had chosen and relaxed. The free sheet's HSE06 band edges, with spin–orbit shifts from r²SCAN in VASP, are placed by the electrostatic potential at the sheet's innermost atoms. The values are the cells' weighted mean.", "check_against_measurements": {"summary": "Against published spectra of 18 monolayers on clean conductors (such as those of Bruix et al.), hole barriers were 0.20 eV off (root mean square, and 0.64 at worst), and the change from one channel to another 0.13 eV off, while three monolayer transistors' electron barriers (Xing et al. and Liu et al.) were 0.16 to 0.63 eV under the calculated ones. The change from one contact to another is much less sure: in those spectra it was 0.23 eV off, no better than predicting no change (0.20), and in devices, mostly of thicker flakes that were calculated as one sheet, it was 0.34 eV off against 0.42, a gain that rests on one laboratory's series, with only 5 of 14 large calculated changes measured at half their size or more. One more measured contact gave no result, as its relaxation didn't settle. A later comparison, with one spectrum each of MoSSe, WSSe, PtTe₂, phosphorene, arsenene and PbI₂ (such as that of Sakano et al.), was worse: their hole barriers were 0.38 eV off (0.73 for phosphorene), and a change of channel 0.41 eV, against 0.73 for predicting none. Beyond those, only the dichalcogenides of Mo and W, PtSe₂, InSe and GaSe were compared. The other properties, the metallic compounds and most of the other contacts weren't.", "properties": {"electron barrier": {"bar": "missed, with an error of 0.23 eV in a change of contact in spectra, against 0.20 for predicting no change, though it met the bar in devices and, over all the spectra, for a change of channel", "least_change_taken_as_resolved": "0.45 eV"}, "hole barrier": {"bar": "missed, with an error of 0.23 eV in a change of contact in spectra, against 0.20 for predicting no change, though it met the bar in devices and, over all the spectra, for a change of channel", "least_change_taken_as_resolved": "0.45 eV"}}, "failed": {"a barrier's change between two contacts, against spectra": "an error in a change of 0.23 eV, against a bar of 0.40 and 0.20 for predicting no change, though it beat that against devices"}}, "limits": "This is an ideal, clean and static contact to an undoped sheet, unlike a metal that is evaporated straight onto one. The free sheet's edges are moved rigidly, which leaves out the contact's screening of the gap and the mixing of their states. Barriers read from transistors can be far lower. Only pure Fe, Co and Ni have spin, and no charge density wave is looked for, though a contact's free top layer can relax into one. The sheet can shift one thin slab's work function by up to about 0.3 eV.", "definitions": "The electron barrier is the sheet's conduction edge less the Fermi level, and the hole barrier the Fermi level less its valence edge. The spacing is between the two facing planes of atoms. The work of separation parts the two without letting either relax.", "free_sheet": {"structure": "ZrSe₃ type", "lattice_A": [3.401, 5.006], "ionisation_energy_eV": 5.817, "electron_affinity_eV": 4.702}, "values": {"electron_barrier_eV": 0.33, "hole_barrier_eV": 0.786, "work_function_of_slab_underside_eV": 4.54, "vacuum_level_change_on_adding_sheet_eV": 0.5, "rigid_work_of_separation_J_per_m2": 0.303, "spacing_between_outer_planes_A": 3.299}, "cells": [{"contact_thickness": "6 planes", "contact_strains": [0.0327, -0.0202], "area_A2": 136.2, "weight": 0.5, "values": {"electron_barrier_eV": 0.329, "hole_barrier_eV": 0.786, "work_function_of_slab_underside_eV": 4.54, "vacuum_level_change_on_adding_sheet_eV": 0.499, "rigid_work_of_separation_J_per_m2": 0.301, "spacing_between_outer_planes_A": 3.3}, "largest_force_eV_per_A": 0.018, "structure_from_learned_potential": {"cell_A": [[0.0, 10.012, 0.0], [-13.604, 0.0, 0.0], [0.0, 0.0, 32.059]], "symbols": ["Ti", "Ti", "S", "S", "S", "S", "S", "S", "Ti", "Ti", "S", "S", "S", "S", "S", "S", "Ti", "Ti", "S", "S", "S", "S", "S", "S", "Ti", "Ti", "S", "S", "S", "S", "S", "S", "Ti", "Ti", "S", "S", "S", "S", "S", "S", "Ti", "Ti", "S", "S", "S", "S", "S", "S", "Ti", "Ti", "S", "S", "S", "S", "S", "S", "Ti", "Ti", "S", "S", "S", "S", "S", "S", "As", "As", "As", "As", "As", "As", "As", "As", "As", "As", "As", "As", "As", "As", "As", "As", "As", "As", "As", "As", "As", "As", "As", "As", "As", "As", "As", "As", "As", "As", "As", "As", "As", "As", "As", "As", "As", "As", "As", "As", "As", "As", "As", "As", "As", "As", "As", "As", "As", "As", "As", "As", "As", "As", "As", "As", "As", "As", "As", "As", "As", "As", "As", "As", "As", "As"], "positions_A": [[-23.543, 9.92, 23.557], [-21.829, 12.421, 20.881], [-23.507, 11.424, 19.338], [-21.844, 10.932, 25.059], [-23.529, 13.459, 19.396], [-21.84, 13.903, 25.052], [-23.532, 12.42, 22.642], [-21.84, 9.921, 21.791], [-23.541, 14.924, 23.557], [-21.859, 17.416, 20.894], [-23.566, 16.436, 19.332], [-21.846, 15.936, 25.058], [-23.567, 18.469, 19.448], [-21.843, 18.912, 25.054], [-23.553, 17.421, 22.651], [-21.84, 14.925, 21.784], [-20.14, 9.92, 23.56], [-18.428, 12.434, 20.889], [-20.081, 11.403, 19.384], [-18.44, 10.934, 25.057], [-20.155, 13.437, 19.368], [-18.44, 13.906, 25.055], [-20.132, 12.424, 22.646], [-18.439, 9.922, 21.791], [-20.141, 14.925, 23.557], [-18.456, 17.434, 20.887], [-20.135, 16.426, 19.355], [-18.445, 15.939, 25.056], [-20.198, 18.46, 19.419], [-18.439, 18.914, 25.057], [-20.149, 17.425, 22.65], [-18.441, 14.928, 21.786], [-16.738, 9.92, 23.557], [-15.025, 12.439, 20.885], [-16.699, 11.39, 19.426], [-15.04, 10.935, 25.054], [-16.742, 13.424, 19.341], [-15.037, 13.907, 25.055], [-16.728, 12.428, 22.648], [-15.038, 9.923, 21.784], [-16.741, 14.925, 23.557], [-15.057, 17.439, 20.883], [-16.752, 16.396, 19.407], [-15.044, 15.94, 25.054], [-16.781, 18.431, 19.343], [-15.038, 18.914, 25.056], [-16.748, 17.432, 22.646], [-15.041, 14.928, 21.786], [-13.338, 9.92, 23.555], [-11.624, 12.425, 20.877], [-13.323, 11.413, 19.375], [-11.642, 10.933, 25.056], [-13.312, 13.448, 19.371], [-11.636, 13.904, 25.052], [-13.326, 12.425, 22.643], [-11.639, 9.921, 21.784], [-13.339, 14.925, 23.556], [-11.657, 17.42, 20.889], [-13.382, 16.395, 19.401], [-11.643, 15.936, 25.056], [-13.347, 18.431, 19.357], [-11.639, 18.912, 25.053], [-13.35, 17.43, 22.646], [-11.636, 14.925, 21.785], [-2.358, 7.213, 15.965], [-1.156, 3.57, 15.983], [0.075, -0.066, 15.97], [-6.074, 8.127, 15.96], [-4.852, 4.483, 15.995], [-3.639, 0.835, 15.958], [-9.802, 9.044, 15.963], [-8.55, 5.385, 16.006], [-7.354, 1.746, 15.963], [-12.26, 6.3, 15.986], [-11.059, 2.652, 15.976], [-11.88, 8.43, 14.692], [-10.627, 4.79, 14.717], [-9.42, 1.159, 14.669], [-1.988, 9.342, 14.673], [-0.73, 5.694, 14.695], [-13.128, 2.067, 14.687], [-5.708, 0.243, 14.668], [-4.44, 6.602, 14.69], [-3.229, 2.979, 14.697], [-8.162, 7.511, 14.701], [-6.927, 3.888, 14.707], [-0.412, 7.888, 12.298], [-12.78, 4.248, 12.298], [-11.543, 0.607, 12.298], [-4.122, 8.798, 12.298], [-2.886, 5.158, 12.298], [-1.649, 1.517, 12.298], [-7.833, 9.709, 12.298], [-6.596, 6.068, 12.298], [-5.359, 2.427, 12.298], [-10.306, 6.978, 12.298], [-9.07, 3.337, 12.298], [-9.894, 9.102, 11.012], [-8.657, 5.461, 11.012], [-7.42, 1.82, 11.012], [-13.604, 0.0, 11.012], [-12.368, 6.371, 11.012], [-11.131, 2.73, 11.012], [-3.71, 0.91, 11.012], [-2.474, 7.281, 11.012], [-1.237, 3.641, 11.012], [-6.184, 8.192, 11.012], [-4.947, 4.551, 11.012], [-11.955, 8.495, 8.295], [-10.718, 4.854, 8.295], [-9.482, 1.214, 8.295], [-2.061, 9.405, 8.295], [-0.824, 5.764, 8.295], [-13.192, 2.124, 8.295], [-5.772, 0.303, 8.295], [-4.535, 6.675, 8.295], [-3.298, 3.034, 8.295], [-8.245, 7.585, 8.295], [-7.008, 3.944, 8.295], [-7.833, 9.709, 7.0], [-6.596, 6.068, 7.0], [-5.359, 2.427, 7.0], [-11.543, 0.607, 7.0], [-10.306, 6.978, 7.0], [-9.07, 3.337, 7.0], [-1.649, 1.517, 7.0], [-0.412, 7.888, 7.0], [-12.78, 4.248, 7.0], [-4.122, 8.798, 7.0], [-2.886, 5.158, 7.0]]}, "structure_after_dft": {"cell_A": [[0.0, 10.012, 0.0], [-13.604, 0.0, 0.0], [0.0, 0.0, 32.059]], "symbols": ["Ti", "Ti", "S", "S", "S", "S", "S", "S", "Ti", "Ti", "S", "S", "S", "S", "S", "S", "Ti", "Ti", "S", "S", "S", "S", "S", "S", "Ti", "Ti", "S", "S", "S", "S", "S", "S", "Ti", "Ti", "S", "S", "S", "S", "S", "S", "Ti", "Ti", "S", "S", "S", "S", "S", "S", "Ti", "Ti", "S", "S", "S", "S", "S", "S", "Ti", "Ti", "S", "S", "S", "S", "S", "S", "As", "As", "As", "As", "As", "As", "As", "As", "As", "As", "As", "As", "As", "As", "As", "As", "As", "As", "As", "As", "As", "As", "As", "As", "As", "As", "As", "As", "As", "As", "As", "As", "As", "As", "As", "As", "As", "As", "As", "As", "As", "As", "As", "As", "As", "As", "As", "As", "As", "As", "As", "As", "As", "As", "As", "As", "As", "As", "As", "As", "As", "As", "As", "As", "As", "As"], "positions_A": [[-23.542, 9.922, 23.392], [-21.826, 12.418, 20.726], [-23.523, 11.426, 19.177], [-21.839, 10.938, 24.894], [-23.52, 13.463, 19.25], [-21.84, 13.907, 24.889], [-23.533, 12.419, 22.494], [-21.84, 9.92, 21.624], [-23.541, 14.925, 23.39], [-21.853, 17.412, 20.736], [-23.571, 16.441, 19.17], [-21.842, 15.942, 24.892], [-23.551, 18.476, 19.303], [-21.842, 18.915, 24.891], [-23.549, 17.42, 22.502], [-21.84, 14.924, 21.616], [-20.139, 9.922, 23.394], [-18.426, 12.437, 20.733], [-20.1, 11.399, 19.247], [-18.436, 10.941, 24.891], [-20.142, 13.436, 19.206], [-18.438, 13.91, 24.892], [-20.134, 12.427, 22.499], [-18.439, 9.921, 21.623], [-20.14, 14.927, 23.392], [-18.453, 17.432, 20.729], [-20.143, 16.42, 19.197], [-18.44, 15.946, 24.89], [-20.175, 18.456, 19.261], [-18.44, 18.917, 24.894], [-20.146, 17.425, 22.501], [-18.44, 14.928, 21.617], [-16.737, 9.921, 23.392], [-15.024, 12.438, 20.73], [-16.716, 11.382, 19.289], [-15.036, 10.941, 24.89], [-16.724, 13.418, 19.174], [-15.036, 13.911, 24.89], [-16.73, 12.432, 22.499], [-15.036, 9.922, 21.618], [-16.74, 14.928, 23.391], [-15.054, 17.439, 20.728], [-16.757, 16.392, 19.258], [-15.039, 15.946, 24.888], [-16.759, 18.429, 19.183], [-15.039, 18.918, 24.893], [-16.747, 17.435, 22.498], [-15.04, 14.928, 21.618], [-13.338, 9.922, 23.391], [-11.622, 12.418, 20.722], [-13.337, 11.406, 19.22], [-11.636, 10.939, 24.892], [-13.297, 13.444, 19.216], [-11.637, 13.907, 24.888], [-13.327, 12.424, 22.494], [-11.638, 9.921, 21.619], [-13.338, 14.926, 23.388], [-11.652, 17.418, 20.734], [-13.383, 16.398, 19.247], [-11.639, 15.942, 24.89], [-13.331, 18.435, 19.206], [-11.639, 18.915, 24.89], [-13.348, 17.432, 22.498], [-11.636, 14.925, 21.617], [-2.318, 7.18, 15.918], [-1.112, 3.528, 15.938], [0.129, -0.1, 15.913], [-6.03, 8.09, 15.91], [-4.812, 4.446, 15.949], [-3.59, 0.799, 15.906], [-9.758, 9.011, 15.91], [-8.511, 5.349, 15.964], [-7.304, 1.717, 15.904], [-12.218, 6.27, 15.941], [-11.012, 2.62, 15.926], [-11.824, 8.387, 14.629], [-10.577, 4.751, 14.661], [-9.368, 1.12, 14.614], [-1.93, 9.3, 14.616], [-0.679, 5.651, 14.651], [-13.074, 2.027, 14.629], [-5.653, 0.2, 14.612], [-4.387, 6.557, 14.638], [-3.179, 2.936, 14.641], [-8.108, 7.466, 14.651], [-6.877, 3.852, 14.646], [-0.412, 7.888, 12.341], [-12.78, 4.248, 12.341], [-11.543, 0.607, 12.341], [-4.122, 8.798, 12.341], [-2.886, 5.158, 12.341], [-1.649, 1.517, 12.341], [-7.833, 9.709, 12.341], [-6.596, 6.068, 12.341], [-5.359, 2.427, 12.341], [-10.306, 6.978, 12.341], [-9.07, 3.337, 12.341], [-9.894, 9.102, 11.073], [-8.657, 5.461, 11.073], [-7.42, 1.82, 11.073], [-13.604, 0.0, 11.073], [-12.368, 6.371, 11.073], [-11.131, 2.73, 11.073], [-3.71, 0.91, 11.073], [-2.474, 7.281, 11.073], [-1.237, 3.641, 11.073], [-6.184, 8.192, 11.073], [-4.947, 4.551, 11.073], [-11.955, 8.495, 8.761], [-10.718, 4.854, 8.761], [-9.482, 1.214, 8.761], [-2.061, 9.405, 8.761], [-0.824, 5.764, 8.761], [-13.192, 2.124, 8.761], [-5.772, 0.303, 8.761], [-4.535, 6.675, 8.761], [-3.298, 3.034, 8.761], [-8.245, 7.585, 8.761], [-7.008, 3.944, 8.761], [-7.833, 9.709, 7.472], [-6.596, 6.068, 7.472], [-5.359, 2.427, 7.472], [-11.543, 0.607, 7.472], [-10.306, 6.978, 7.472], [-9.07, 3.337, 7.472], [-1.649, 1.517, 7.472], [-0.412, 7.888, 7.472], [-12.78, 4.248, 7.472], [-4.122, 8.798, 7.472], [-2.886, 5.158, 7.472]]}}, {"contact_thickness": "8 planes", "contact_strains": [0.0327, -0.0202], "area_A2": 136.2, "weight": 0.5, "values": {"electron_barrier_eV": 0.33, "hole_barrier_eV": 0.785, "work_function_of_slab_underside_eV": 4.54, "vacuum_level_change_on_adding_sheet_eV": 0.5, "rigid_work_of_separation_J_per_m2": 0.305, "spacing_between_outer_planes_A": 3.297}, "largest_force_eV_per_A": 0.012, "structure_from_learned_potential": {"cell_A": [[0.0, 10.012, 0.0], [-13.604, 0.0, 0.0], [0.0, 0.0, 36.096]], "symbols": ["Ti", "Ti", "S", "S", "S", "S", "S", "S", "Ti", "Ti", "S", "S", "S", "S", "S", "S", "Ti", "Ti", "S", "S", "S", "S", "S", "S", "Ti", "Ti", "S", "S", "S", "S", "S", "S", "Ti", "Ti", "S", "S", "S", "S", "S", "S", "Ti", "Ti", "S", "S", "S", "S", "S", "S", "Ti", "Ti", "S", "S", "S", "S", "S", "S", "Ti", "Ti", "S", "S", "S", "S", "S", "S", "As", "As", "As", "As", "As", "As", "As", "As", "As", "As", "As", "As", "As", "As", "As", "As", "As", "As", "As", "As", "As", "As", "As", "As", "As", "As", "As", "As", "As", "As", "As", "As", "As", "As", "As", "As", "As", "As", "As", "As", "As", "As", "As", "As", "As", "As", "As", "As", "As", "As", "As", "As", "As", "As", "As", "As", "As", "As", "As", "As", "As", "As", "As", "As", "As", "As", "As", "As", "As", "As", "As", "As", "As", "As", "As", "As", "As", "As", "As", "As", "As", "As", "As", "As", "As", "As", "As", "As"], "positions_A": [[-23.55, 9.898, 27.593], [-21.836, 12.399, 24.917], [-23.515, 11.405, 23.373], [-21.851, 10.909, 29.096], [-23.536, 13.439, 23.435], [-21.847, 13.879, 29.088], [-23.539, 12.398, 26.678], [-21.846, 9.899, 25.827], [-23.548, 14.901, 27.592], [-21.865, 17.395, 24.93], [-23.571, 16.417, 23.368], [-21.852, 15.912, 29.095], [-23.572, 18.45, 23.483], [-21.85, 18.888, 29.09], [-23.559, 17.399, 26.687], [-21.847, 14.903, 25.82], [-20.147, 9.897, 27.597], [-18.435, 12.411, 24.925], [-20.088, 11.384, 23.417], [-18.446, 10.91, 29.094], [-20.162, 13.418, 23.409], [-18.446, 13.882, 29.091], [-20.139, 12.401, 26.683], [-18.446, 9.9, 25.828], [-20.148, 14.901, 27.593], [-18.462, 17.412, 24.924], [-20.14, 16.406, 23.39], [-18.451, 15.915, 29.092], [-20.203, 18.44, 23.457], [-18.445, 18.889, 29.093], [-20.156, 17.402, 26.687], [-18.447, 14.905, 25.822], [-16.744, 9.896, 27.594], [-15.032, 12.416, 24.922], [-16.706, 11.364, 23.466], [-15.046, 10.911, 29.09], [-16.75, 13.398, 23.375], [-15.043, 13.883, 29.091], [-16.735, 12.405, 26.685], [-15.044, 9.9, 25.82], [-16.747, 14.901, 27.594], [-15.063, 17.417, 24.919], [-16.757, 16.372, 23.445], [-15.05, 15.915, 29.091], [-16.788, 18.407, 23.378], [-15.044, 18.89, 29.09], [-16.754, 17.409, 26.683], [-15.047, 14.906, 25.823], [-13.344, 9.897, 27.591], [-11.631, 12.404, 24.914], [-13.332, 11.393, 23.411], [-11.648, 10.91, 29.092], [-13.319, 13.429, 23.41], [-11.642, 13.88, 29.087], [-13.333, 12.402, 26.679], [-11.645, 9.9, 25.82], [-13.345, 14.901, 27.592], [-11.662, 17.401, 24.924], [-13.387, 16.378, 23.434], [-11.65, 15.912, 29.093], [-13.353, 18.413, 23.396], [-11.645, 18.889, 29.088], [-13.356, 17.407, 26.682], [-11.643, 14.904, 25.821], [-2.36, 7.212, 20.001], [-1.157, 3.571, 20.02], [0.075, -0.066, 20.008], [-6.076, 8.128, 19.993], [-4.854, 4.484, 20.029], [-3.641, 0.837, 19.994], [-9.801, 9.045, 19.996], [-8.552, 5.387, 20.036], [-7.356, 1.749, 19.995], [-12.26, 6.3, 20.021], [-11.058, 2.654, 20.01], [-11.881, 8.431, 18.728], [-10.629, 4.791, 18.749], [-9.421, 1.161, 18.702], [-1.988, 9.344, 18.712], [-0.731, 5.695, 18.732], [-13.129, 2.068, 18.726], [-5.709, 0.245, 18.702], [-4.441, 6.603, 18.725], [-3.23, 2.98, 18.734], [-8.162, 7.513, 18.732], [-6.927, 3.891, 18.738], [-0.412, 7.888, 16.326], [-12.78, 4.248, 16.326], [-11.543, 0.607, 16.326], [-4.122, 8.798, 16.326], [-2.886, 5.158, 16.326], [-1.649, 1.517, 16.326], [-7.833, 9.709, 16.326], [-6.596, 6.068, 16.326], [-5.359, 2.427, 16.326], [-10.306, 6.978, 16.326], [-9.07, 3.337, 16.326], [-9.894, 9.102, 15.039], [-8.657, 5.461, 15.039], [-7.42, 1.82, 15.039], [-13.604, 0.0, 15.039], [-12.368, 6.371, 15.039], [-11.131, 2.73, 15.039], [-3.71, 0.91, 15.039], [-2.474, 7.281, 15.039], [-1.237, 3.641, 15.039], [-6.184, 8.192, 15.039], [-4.947, 4.551, 15.039], [-11.955, 8.495, 12.31], [-10.718, 4.854, 12.31], [-9.482, 1.214, 12.31], [-2.061, 9.405, 12.31], [-0.824, 5.764, 12.31], [-13.192, 2.124, 12.31], [-5.772, 0.303, 12.31], [-4.535, 6.675, 12.31], [-3.298, 3.034, 12.31], [-8.245, 7.585, 12.31], [-7.008, 3.944, 12.31], [-7.833, 9.709, 11.02], [-6.596, 6.068, 11.02], [-5.359, 2.427, 11.02], [-11.543, 0.607, 11.02], [-10.306, 6.978, 11.02], [-9.07, 3.337, 11.02], [-1.649, 1.517, 11.02], [-0.412, 7.888, 11.02], [-12.78, 4.248, 11.02], [-4.122, 8.798, 11.02], [-2.886, 5.158, 11.02], [-9.894, 9.102, 8.296], [-8.657, 5.461, 8.296], [-7.42, 1.82, 8.296], [-13.604, 0.0, 8.296], [-12.368, 6.371, 8.296], [-11.131, 2.73, 8.296], [-3.71, 0.91, 8.296], [-2.474, 7.281, 8.296], [-1.237, 3.641, 8.296], [-6.184, 8.192, 8.296], [-4.947, 4.551, 8.296], [-5.772, 0.303, 7.0], [-4.535, 6.675, 7.0], [-3.298, 3.034, 7.0], [-9.482, 1.214, 7.0], [-8.245, 7.585, 7.0], [-7.008, 3.944, 7.0], [-13.192, 2.124, 7.0], [-11.955, 8.495, 7.0], [-10.718, 4.854, 7.0], [-2.061, 9.405, 7.0], [-0.824, 5.764, 7.0]]}, "structure_after_dft": {"cell_A": [[0.0, 10.012, 0.0], [-13.604, 0.0, 0.0], [0.0, 0.0, 36.096]], "symbols": ["Ti", "Ti", "S", "S", "S", "S", "S", "S", "Ti", "Ti", "S", "S", "S", "S", "S", "S", "Ti", "Ti", "S", "S", "S", "S", "S", "S", "Ti", "Ti", "S", "S", "S", "S", "S", "S", "Ti", "Ti", "S", "S", "S", "S", "S", "S", "Ti", "Ti", "S", "S", "S", "S", "S", "S", "Ti", "Ti", "S", "S", "S", "S", "S", "S", "Ti", "Ti", "S", "S", "S", "S", "S", "S", "As", "As", "As", "As", "As", "As", "As", "As", "As", "As", "As", "As", "As", "As", "As", "As", "As", "As", "As", "As", "As", "As", "As", "As", "As", "As", "As", "As", "As", "As", "As", "As", "As", "As", "As", "As", "As", "As", "As", "As", "As", "As", "As", "As", "As", "As", "As", "As", "As", "As", "As", "As", "As", "As", "As", "As", "As", "As", "As", "As", "As", "As", "As", "As", "As", "As", "As", "As", "As", "As", "As", "As", "As", "As", "As", "As", "As", "As", "As", "As", "As", "As", "As", "As", "As", "As", "As", "As"], "positions_A": [[-23.549, 9.898, 27.285], [-21.832, 12.394, 24.618], [-23.527, 11.402, 23.07], [-21.846, 10.915, 28.787], [-23.527, 13.439, 23.142], [-21.847, 13.884, 28.783], [-23.54, 12.395, 26.386], [-21.847, 9.897, 25.517], [-23.548, 14.902, 27.284], [-21.862, 17.387, 24.63], [-23.577, 16.417, 23.064], [-21.85, 15.919, 28.786], [-23.561, 18.451, 23.195], [-21.85, 18.891, 28.784], [-23.557, 17.397, 26.395], [-21.847, 14.901, 25.509], [-20.147, 9.898, 27.287], [-18.432, 12.414, 24.626], [-20.103, 11.378, 23.136], [-18.444, 10.917, 28.785], [-20.151, 13.415, 23.101], [-18.445, 13.887, 28.785], [-20.14, 12.403, 26.391], [-18.446, 9.898, 25.516], [-20.147, 14.904, 27.285], [-18.461, 17.408, 24.622], [-20.148, 16.4, 23.086], [-18.448, 15.922, 28.784], [-20.185, 18.436, 23.16], [-18.447, 18.894, 28.788], [-20.154, 17.401, 26.394], [-18.448, 14.905, 25.51], [-16.745, 9.898, 27.286], [-15.03, 12.416, 24.623], [-16.718, 11.359, 23.184], [-15.043, 10.918, 28.783], [-16.733, 13.394, 23.066], [-15.044, 13.888, 28.784], [-16.737, 12.409, 26.392], [-15.044, 9.899, 25.512], [-16.747, 14.904, 27.284], [-15.062, 17.416, 24.62], [-16.763, 16.368, 23.149], [-15.046, 15.923, 28.781], [-16.77, 18.405, 23.075], [-15.046, 18.894, 28.787], [-16.754, 17.412, 26.39], [-15.048, 14.905, 25.511], [-13.345, 9.898, 27.285], [-11.628, 12.395, 24.616], [-13.341, 11.384, 23.114], [-11.643, 10.915, 28.786], [-13.304, 13.421, 23.109], [-11.644, 13.884, 28.781], [-13.334, 12.401, 26.387], [-11.646, 9.897, 25.512], [-13.345, 14.903, 27.282], [-11.661, 17.395, 24.627], [-13.39, 16.374, 23.14], [-11.647, 15.919, 28.783], [-13.342, 18.411, 23.097], [-11.646, 18.892, 28.784], [-13.356, 17.409, 26.391], [-11.643, 14.901, 25.51], [-2.325, 7.182, 19.816], [-1.12, 3.53, 19.834], [0.121, -0.097, 19.808], [-6.04, 8.092, 19.804], [-4.822, 4.451, 19.848], [-3.599, 0.802, 19.805], [-9.765, 9.014, 19.803], [-8.52, 5.351, 19.856], [-7.314, 1.72, 19.802], [-12.224, 6.272, 19.835], [-11.022, 2.622, 19.818], [-11.836, 8.391, 18.524], [-10.589, 4.754, 18.555], [-9.38, 1.124, 18.509], [-1.943, 9.303, 18.516], [-0.69, 5.655, 18.547], [-13.088, 2.03, 18.523], [-5.666, 0.205, 18.511], [-4.398, 6.561, 18.536], [-3.192, 2.94, 18.541], [-8.121, 7.469, 18.542], [-6.888, 3.856, 18.543], [-0.412, 7.888, 16.236], [-12.78, 4.248, 16.236], [-11.543, 0.607, 16.236], [-4.122, 8.798, 16.236], [-2.886, 5.158, 16.236], [-1.649, 1.517, 16.236], [-7.833, 9.709, 16.236], [-6.596, 6.068, 16.236], [-5.359, 2.427, 16.236], [-10.306, 6.978, 16.236], [-9.07, 3.337, 16.236], [-9.894, 9.102, 14.969], [-8.657, 5.461, 14.969], [-7.42, 1.82, 14.969], [-13.604, 0.0, 14.969], [-12.368, 6.371, 14.969], [-11.131, 2.73, 14.969], [-3.71, 0.91, 14.969], [-2.474, 7.281, 14.969], [-1.237, 3.641, 14.969], [-6.184, 8.192, 14.969], [-4.947, 4.551, 14.969], [-11.955, 8.495, 12.66], [-10.718, 4.854, 12.66], [-9.482, 1.214, 12.66], [-2.061, 9.405, 12.66], [-0.824, 5.764, 12.66], [-13.192, 2.124, 12.66], [-5.772, 0.303, 12.66], [-4.535, 6.675, 12.66], [-3.298, 3.034, 12.66], [-8.245, 7.585, 12.66], [-7.008, 3.944, 12.66], [-7.833, 9.709, 11.393], [-6.596, 6.068, 11.393], [-5.359, 2.427, 11.393], [-11.543, 0.607, 11.393], [-10.306, 6.978, 11.393], [-9.07, 3.337, 11.393], [-1.649, 1.517, 11.393], [-0.412, 7.888, 11.393], [-12.78, 4.248, 11.393], [-4.122, 8.798, 11.393], [-2.886, 5.158, 11.393], [-9.894, 9.102, 9.087], [-8.657, 5.461, 9.087], [-7.42, 1.82, 9.087], [-13.604, 0.0, 9.087], [-12.368, 6.371, 9.087], [-11.131, 2.73, 9.087], [-3.71, 0.91, 9.087], [-2.474, 7.281, 9.087], [-1.237, 3.641, 9.087], [-6.184, 8.192, 9.087], [-4.947, 4.551, 9.087], [-5.772, 0.303, 7.8], [-4.535, 6.675, 7.8], [-3.298, 3.034, 7.8], [-9.482, 1.214, 7.8], [-8.245, 7.585, 7.8], [-7.008, 3.944, 7.8], [-13.192, 2.124, 7.8], [-11.955, 8.495, 7.8], [-10.718, 4.854, 7.8], [-2.061, 9.405, 7.8], [-0.824, 5.764, 7.8]]}}], "notes_on_the_results": {"notes": ["in the slab's own method the sheet's conduction edge lies at −0.04 eV from the Fermi level, so with 0.1 eV of smearing electrons enter that band and hold the Fermi level there; the electron barrier uses HSE06's edge with its spin–orbit shift, which lies at +0.37 eV from that one"]}, "run_times": ["starting structure from the learned potential PET-MAD, 2 runs (130 to 152 atoms): 84 to 123 s each on 16 vCPUs (AMD EPYC).", "r²SCAN+rVV10 relaxation in our DFT code, 2 runs (130 to 152 atoms): 847 to 1,483 s each on 60 vCPUs (AMD EPYC).", "r²SCAN+rVV10 single point in our DFT code, 2 runs (130 to 152 atoms): 175 to 223 s each on 60 vCPUs (AMD EPYC).", "r²SCAN+rVV10 single points on the whole and its two parts in our DFT code, 2 runs (130 to 152 atoms): 145 to 171 s each on 60 vCPUs (AMD EPYC)."]}